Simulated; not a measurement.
{"formula": "RaCrF4", "space_group": "I4/mcm", "property": "band gap", "method": {"name": "HSE06, without phonons or spin–orbit coupling, but for the values that name the coupling", "program": "dft", "known_error": "In our tests on 44 magnetic insulators of 3d metals, HSE06 missed the measured gap, mostly an edge of absorption, by 0.7 eV on average, and was usually too wide."}, "notes": ["HSE06's band edges were sought on its k-mesh, at points where the ground state's bands lie at or near their edges, and where its own levels pointed to a narrower gap. So a place that symmetry doesn't fix is usually taken from those bands, and is only rough.", "Excitations within a partly filled d shell can absorb light far below this gap.", "That is with the moments along c, and is only an estimate, since a magnet's band edges may be other states in the two methods.", "Coordinates of k are in the reciprocal axes of the conventional cell.", "The remaining notes are on the crystal's structure and ground state.", "Nearly all the compounds of Ra from which the hull is built are copies of like elements' compounds, so a missing competing phase is likelier than usual.", "r²SCAN+U can choose the wrong magnetic order, or give one to a crystal that really has none."], "caution": "The crystal's structure or ground state is in some doubt; see the notes after the results.", "values": {"band_gap_eV": 4.37, "gap_type": "indirect", "valence_top_at": "near k = (0.27, 0.27, 1)", "conduction_bottom_at": "Γ", "least_direct_gap_eV": 4.44, "least_direct_gap_at": "Γ", "band_gap_with_spin_orbit_eV": 4.37, "sizes_of_the_largest_moments_within_atomic_spheres_μB": {"Cr": 3.05}}, "structure": {"cell": {"a": 6.179, "c": 11.374}, "sites": [["Ra", "4a", 0, 0, 0.25], ["Cr", "4d", 0, 0.5, 0], ["F", "16l", 0.1605, 0.6605, 0.1204]], "relaxed_in": "r²SCAN+U (U = 1 eV on Cr)", "starting_structure": "a calculated one, made by putting other elements into a structure from the Materials Project or the Crystallography Open Database, with its cell estimated from like compounds, by learned potentials and a fit to DFT's volumes"}, "ground_state": {"method": "r²SCAN+U", "program": "dft", "energy_above_hull_meV_per_atom": 68, "band_gap_eV": 3.29, "band_gap_with_spin_orbit_eV": 3.28, "magnetic_order": "antiferromagnetic", "kind_of_order_is_decided_in_this_method": false}, "notes_on_the_results": {"notes": ["Spin–orbit coupling doesn't change the gap in r²SCAN+U on this structure, and so is taken not to change HSE06's.", "The remaining notes are on the crystal's structure and ground state.", "The lowest calculated mixture of competing phases rests on the fitted energy of Cr, with which that metal's compounds are usually off by 0.1 eV for each of its atoms, and seldom by over 0.3. Alloys and other metal-rich compounds of Cr are left out in r²SCAN+U, and one of them might lower the mixture.", "The magnetic order is undecided, since the lowest states are too close to rank with confidence.", "The gap depends on the order: in r²SCAN+U and on the same k-points, another state, with a net moment of 4.0 μB per formula unit, has a gap that is 0.31 eV narrower."]}, "run_times": {"this_property": ["HSE06 single point with band energies (12 atoms, 3×3×3 k-mesh, bands at 4 k-points, spin-polarised): 20 s on 16 vCPUs (AMD EPYC)."]}}